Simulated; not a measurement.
{"formula": "C20H14I2N4O2", "space_group": "P-1", "property": "spin–orbit splittings at the band edges", "method": {"name": "r²SCAN with spin–orbit coupling", "program": "dft", "known_error": "In our tests on 11 semiconductors with no atom heavier than tellurium, r²SCAN's split-off energies were typically 5% under the measured ones (in Carrier and Wei, arXiv:cond-mat/0403409), while its gaps are usually too narrow, and its spin splittings have had only one test against measurement (Sakano et al., arXiv:1205.3005)."}, "notes": ["The bands, and so the gap, were made self-consistent with spin–orbit coupling, with no atom moved.", "The crystal has an inversion, which with time reversal keeps every level twofold, so no band's spins are split.", "Coordinates of k are in the reciprocal axes of the conventional cell.", "The remaining notes are on the crystal's structure and ground state.", "In a crystal of molecules, the gap in r²SCAN+rVV10 was typically 35 to 45% narrower than by G₀W₀ in our tests.", "With spin–orbit coupling a gap in r²SCAN+rVV10 is usually too narrow, so it needn't be nearer the real one than the gap without."], "structure": {"cell": {"a": 5.224, "b": 8.311, "c": 11.634, "alpha": 77.99, "beta": 79.19, "gamma": 85.05}, "sites": [["C", "2i", 0.0005, 0.0331, 0.057], ["C", "2i", 0.097, 0.9544, 0.4894], ["C", "2i", 0.2789, 0.5733, 0.884], ["C", "2i", 0.2902, 0.8702, 0.7767], ["C", "2i", 0.3068, 0.8561, 0.4637], ["C", "2i", 0.3614, 0.3478, 0.2715], ["C", "2i", 0.3766, 0.6171, 0.1723], ["C", "2i", 0.3896, 0.4145, 0.9003], ["C", "2i", 0.4041, 0.6959, 0.7966], ["C", "2i", 0.4987, 0.767, 0.4367], ["H", "2i", 0.0968, 0.604, 0.9389], ["H", "2i", 0.1048, 0.8764, 0.7451], ["H", "2i", 0.2567, 0.2564, 0.3411], ["H", "2i", 0.2849, 0.7405, 0.1639], ["H", "2i", 0.3008, 0.3155, 0.9683], ["H", "2i", 0.3935, 0.9561, 0.9215], ["H", "2i", 0.4228, 0.9498, 0.7096], ["O", "2i", 0.2068, 0.0528, 0.0886], ["N", "2i", 0.2387, 0.9348, 0.8862], ["N", "2i", 0.2543, 0.5009, 0.2566], ["I", "2i", 0.1851, 0.3629, 0.6246]], "relaxed_in": "r²SCAN+rVV10", "starting_structure": "a measured one from the Crystallography Open Database"}, "values": {"r²SCAN_gap_without_the_coupling_eV": 2.38, "r²SCAN_gap_with_the_coupling_eV": 2.26, "valence_top_at": "zone-boundary point k = (0.5, 0, 0.5)", "conduction_bottom_at": "zone-boundary point k = (0, 0, 0.5)", "valence_spin_splitting_meV": 0, "valence_spin_splitting_coefficient_α_eV_Å": 0, "conduction_spin_splitting_meV": 0, "conduction_spin_splitting_coefficient_α_eV_Å": 0}, "ground_state": {"method": "r²SCAN+rVV10", "program": "dft", "energy_above_hull_meV_per_atom": 408, "magnetic_order": "none"}, "notes_on_the_results": {"notes": ["Without the coupling, neither edge is a threefold level that lies clear of the other bands, so no split-off energy is given.", "The remaining notes are on the crystal's structure and ground state.", "Its volume ends 7% smaller than in the measured structure from which it began. The calculation leaves out thermal and zero-point expansion."]}, "run_times": {"this_property": ["r²SCAN single point, 2 runs (42 atoms): 7 s (24 k-points) and 24 s (84 k-points) on 16 vCPUs (Intel Xeon).", "r²SCAN single point with band energies, 2 runs (42 atoms, 24 k-points): 20 s (bands at 51 k-points) and 41 s (bands at 111 k-points) on 16 vCPUs (Intel Xeon).", "r²SCAN+SOC single point with band energies (42 atoms, 24 k-points, with a search for the band edges over many further k-points): 11 s on 16 vCPUs (AMD EPYC).", "Together these used 27 vCPU-minutes."]}}